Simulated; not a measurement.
{"layers_of": "Si", "formula": "Si", "series": "Only the coverage changes.", "face": "tetragonal MoSi₂(110)", "about": "Part of a network of reactions for the thermal atomic layer deposition of MoSi2 on itself. The slab was cut from the crystal at rev-vdW-DF2's lattice (a = 3.215, c = 7.867 Å), and is 6.8 Å thick, with its lowest 50% of atoms held and Mo and Si outermost. In rev-vdW-DF2 its surface energy is 8% above that of the lowest face that was tried, (112), at chemical potentials midway between those of the film's equilibria with its two neighbouring solids. In rev-vdW-DF2's tests of this slab with Cl, CO and an adatom, a finer k-mesh than the energies' moved an energy of adsorption by up to 0.005 eV (0.2%), a wider cell (where the site was the same) by 0.007 eV (0.3%), and more held layers by 0.04 eV (2.1%), where the percentages are of those energies' mean size. The film is taken to be this form of the crystal, though it may grow in another, or be amorphous.", "method": "Plane-wave PAW DFT in our DFT code. rev-vdW-DF2 made the structures and vibrations, from starts that learned potentials proposed, and r²SCAN+rVV10, optB88-vdW and RPBE are single points on those structures. optB88-vdW is close kin to rev-vdW-DF2, so their agreement shows little. RPBE has no dispersion, so it binds large fragments too weakly, to the slab and to each other. A star marks what is adsorbed. Energies are electronic, with no zero-point energy unless they say so. PET-MAD ran with D3 dispersion. The slab is Mo28Si56, with its lowest 42 atoms held, in a cell of 1.25 nm² by 22.5 Å, with a dipole correction. Its k-mesh is 2×2 shifted for structures and 3×3 for energies, which are extrapolated from a Gaussian smearing of 0.2 eV. Each energy had a search for lower electronic states. rev-vdW-DF2's also tested for a magnet, and the other methods have spin only where it found one. Each layer is the lowest that was found with every copy whole and touching the slab, and with no atom of the slab over about 1.8 Å from its site. It has to repeat with the cell, so an order that doesn't fit is missed. Copies may not come within bonding distance, of about 1.25 single bonds, except by metal, Si or B atoms, or as bare P. Nothing here tests a layer against breaking up, or against a compound of the film.", "known_errors": ["Against 9 binding energies of H, O and small molecules on Ru, Rh and Ir, derived from measurements, the mean absolute error was 0.33 eV (29% of the mean size) in rev-vdW-DF2, 0.49 (43%) in r²SCAN+rVV10, 0.33 (29%) in optB88-vdW and 0.29 (25%) in RPBE. In rev-vdW-DF2, all of them were too strong. RPBE's error is mostly that of NH₃ and two alkanes, which it binds too weakly or not at all. In rev-vdW-DF2, 7 differences between them of over 0.2 eV (0.61 on average) were 25% off, and 100% had the right sign. So rev-vdW-DF2 missed our pass mark (0.2 eV and 25%, with differences under 50% off and 85% right in sign). Trends between faces are barely tested. No measured case had a halogen, a precursor or a large ligand, or was on Mo or a compound.", "Against the 7 densest layers seen in vacuum on Ru and Rh, the mean absolute error was 0.10 of a layer (17% of the mean size) in rev-vdW-DF2, 0.14 (23%) in r²SCAN+rVV10, 0.10 (17%) in optB88-vdW and 0.08 (14%) in RPBE. Ours end where one more molecule binds by under 30 kT, partly at assumed temperatures, and Cl's and Br's were 56% and 31% too dense in rev-vdW-DF2, though slow sticking may limit the measured ones. Against 2 measured falls of binding with coverage on Ru, the mean absolute error was 0.18 eV (41% of the mean size) in rev-vdW-DF2, 0.15 (34%) in r²SCAN+rVV10, 0.18 (40%) in optB88-vdW and 0.07 (16%) in RPBE. So rev-vdW-DF2 met our pass mark (20% in the layers, and 0.2 eV and 50% in the falls). No measured case was of a large ligand, or on Mo or a compound.", "For 42 random fragments and faces, a search twice as long from another seed differed by 0.010 eV a copy on average over 216 counts (4% of their mean change with coverage), and 0.24 at worst, where no atom of the slab had moved by over 0.8 Å. Where one had, it was 0.037 eV a copy on average over 69 counts (11% of their mean change with coverage), and 0.23 at worst.", "In 54 random cases with no spin in the narrower cells, VASP's r²SCAN+rVV10 gave the changes in a copy's mean energy with coverage within 0.011 eV of this program's on average (2.4% of their mean size), and 0.05 eV at worst."], "search": "At each count the learned potential PET-MAD began 64 to 112 relaxations, of ordered and random arrangements and of changes to the lowest. Another learned potential also ranked the lowest, with short anneals. DFT relaxed up to 4 of each count, and a lower one may exist.", "reaction": "SiH4(g) → Si* + 2 H2(g)", "how_to_read": "A further copy's energy is the mean for those added since the row before. Structures have z from the clean slab's highest atom. Only the last listed copy vibrates, with everything else still, and it needn't be a typical one.", "clean_face_in_rev-vdW-DF2": {"sides_Å": [[12.02, 0.0], [-6.0, 10.42]], "repeats_of_its_smallest_cell": 7, "work_function_eV": 4.45, "highest_atoms_Å": "Si -1.30 7.20 -2.26; Si -4.73 10.17 -2.26; Si 2.13 4.22 -2.26; Si 2.99 8.68 -2.26; Si 5.56 1.24 -2.26; Si 6.42 5.71 -2.26; Si 9.86 2.73 -2.26; Si 0.45 9.17 -2.26; Si 3.02 1.73 -2.26; Si 3.88 6.20 -2.26; Si 10.75 0.25 -2.26; Si 7.31 3.22 -2.26; Si -3.84 7.69 -2.26; Si -0.41 4.71 -2.26; Mo -2.14 9.67 -2.31; Mo 0.43 2.23 -2.31; Mo 1.29 6.70 -2.31; Mo 8.16 0.74 -2.31; Mo 4.72 3.72 -2.31; Mo 5.58 8.19 -2.31; Mo -3.00 5.21 -2.31; Si -0.90 9.43 0.00; Si 1.68 1.99 0.00; Si 2.54 6.45 0.00; Si 9.40 0.50 0.00; Si 5.97 3.48 0.00; Si 6.83 7.94 0.00; Si -1.76 4.97 0.00; Si 0.04 6.94 0.00; Si -3.39 9.92 0.00; Si 3.48 3.96 0.00; Si 4.34 8.43 0.00; Si 6.91 0.99 0.00; Si 7.77 5.45 0.00; Si -0.82 2.48 0.00; Mo -2.57 7.44 -0.11; Mo 0.00 0.00 -0.11; Mo 0.86 4.46 -0.11; Mo 1.72 8.93 -0.11; Mo 4.29 1.49 -0.11; Mo 5.15 5.95 -0.11; Mo 8.59 2.98 -0.11"}, "layers": [{"copies": 1, "per_nm²": 0.8, "each_further_copy_eV": {"rev-vdW-DF2": -0.54, "r²SCAN+rVV10": -0.49, "optB88-vdW": -0.44, "RPBE": -0.25, "range": "0.29 eV, 67% of their mean size (0.10 eV without RPBE)", "signs": "agree"}, "in_rev-vdW-DF2": {"copies_by_their_bonds": {"Si to 2 Mo and 2 Si": 1}, "bonds_to_the_slab_Å": {"Si–Mo": "2.83", "Si–Si": "2.28"}, "mean_bader_charge_e": 0.07, "work_function_eV": 4.61, "largest_move_of_a_slab_atom_Å": 0.23, "the_last_copy's_wavenumbers_cm-1": "131 301 332", "structure_Å": "Si -1.29 3.72 1.70"}}, {"copies": 3, "per_nm²": 2.4, "each_further_copy_eV": {"rev-vdW-DF2": -0.54, "r²SCAN+rVV10": -0.51, "optB88-vdW": -0.4, "RPBE": -0.27, "range": "0.27 eV, 63% of their mean size (0.14 eV without RPBE)", "signs": "agree"}, "mean_of_all_copies_eV": {"rev-vdW-DF2": -0.54, "r²SCAN+rVV10": -0.51, "optB88-vdW": -0.42, "RPBE": -0.27}, "in_rev-vdW-DF2": {"copies_by_their_bonds": {"Si to 2 Mo and 2 Si": 3}, "bonds_to_the_slab_Å": {"Si–Mo": "2.72 to 3.11", "Si–Si": "2.28 to 2.45"}, "to_the_nearest_other_copy_Å": "2.42 to 5.87", "contacts_of_bonding_length_between_copies": {"Si–Si": 1}, "mean_bader_charge_e": -0.01, "work_function_eV": 4.75, "largest_move_of_a_slab_atom_Å": 0.31, "the_last_copy's_wavenumbers_cm-1": "145 264 291", "structure_Å": "Si 3.40 7.58 1.68; Si 6.45 2.24 1.68; Si 5.64 8.49 1.85"}}, {"copies": 7, "per_nm²": 5.6, "each_further_copy_eV": {"rev-vdW-DF2": -0.34, "r²SCAN+rVV10": -0.27, "optB88-vdW": -0.19, "RPBE": -0.06, "range": "0.28 eV, 130% of their mean size (0.15 eV without RPBE)", "signs": "agree"}, "mean_of_all_copies_eV": {"rev-vdW-DF2": -0.43, "r²SCAN+rVV10": -0.37, "optB88-vdW": -0.29, "RPBE": -0.15}, "in_rev-vdW-DF2": {"copies_by_their_bonds": {"Si to 2 Mo and 2 Si": 6, "Si to 1 Mo and 2 Si": 1}, "bonds_to_the_slab_Å": {"Si–Mo": "2.67 to 3.19", "Si–Si": "2.35 to 2.51"}, "to_the_nearest_other_copy_Å": "2.42 to 2.51", "contacts_of_bonding_length_between_copies": {"Si–Si": 4}, "mean_bader_charge_e": -0.01, "work_function_eV": 4.79, "largest_move_of_a_slab_atom_Å": 0.26, "the_last_copy_is_bonded": "Si to 2 Mo and 2 Si", "the_last_copy's_wavenumbers_cm-1": "119 267 290", "structure_Å": "Si 8.08 0.44 1.89; Si 0.34 1.76 1.90; Si 2.59 2.85 1.77; Si 5.64 8.49 1.92; Si -1.30 3.64 1.83; Si 7.38 6.79 1.75; Si 6.36 2.14 1.86"}}, {"copies": 10, "per_nm²": 8.0, "each_further_copy_eV": {"rev-vdW-DF2": -0.34, "r²SCAN+rVV10": -0.18, "optB88-vdW": -0.2, "RPBE": -0.1, "range": "0.24 eV, 117% of their mean size (0.16 eV without RPBE)", "signs": "agree"}, "mean_of_all_copies_eV": {"rev-vdW-DF2": -0.4, "r²SCAN+rVV10": -0.31, "optB88-vdW": -0.26, "RPBE": -0.13}, "in_rev-vdW-DF2": {"copies_by_their_bonds": {"Si to 1 Mo and 2 Si": 5, "Si to 1 Mo and 1 Si": 4, "Si to 1 Mo": 1}, "bonds_to_the_slab_Å": {"Si–Mo": "2.49 to 2.77", "Si–Si": "2.37 to 2.83"}, "to_the_nearest_other_copy_Å": "2.35 to 2.42", "contacts_of_bonding_length_between_copies": {"Si–Si": 12}, "mean_bader_charge_e": -0.04, "work_function_eV": 4.61, "largest_move_of_a_slab_atom_Å": 0.22, "the_last_copy_is_bonded": "Si to 1 Mo and 1 Si", "the_last_copy's_wavenumbers_cm-1": "191 281 316", "structure_Å": "Si 5.81 9.27 2.12; Si 6.02 6.93 2.14; Si 0.38 2.97 2.01; Si 0.49 7.78 2.12; Si -3.57 6.94 2.34; Si 3.59 0.36 1.99; Si -1.81 8.50 2.29; Si -2.65 4.79 1.95; Si -0.09 5.35 2.13; Si -4.80 11.14 2.26"}}, {"copies": 14, "per_nm²": 11.2, "each_further_copy_eV": {"rev-vdW-DF2": -0.52, "r²SCAN+rVV10": -0.43, "optB88-vdW": -0.38, "RPBE": -0.22, "range": "0.30 eV, 77% of their mean size (0.14 eV without RPBE)", "signs": "agree"}, "mean_of_all_copies_eV": {"rev-vdW-DF2": -0.44, "r²SCAN+rVV10": -0.35, "optB88-vdW": -0.29, "RPBE": -0.16}, "in_rev-vdW-DF2": {"copies_by_their_bonds": {"Si to 1 Mo and 1 Si": 7, "Si to 1 Mo and 2 Si": 4, "Si to 2 Mo and 2 Si": 2, "Si to 1 Mo": 1}, "bonds_to_the_slab_Å": {"Si–Mo": "2.62 to 3.18", "Si–Si": "2.36 to 2.92"}, "to_the_nearest_other_copy_Å": "2.36 to 2.48", "contacts_of_bonding_length_between_copies": {"Si–Si": 17}, "mean_bader_charge_e": -0.02, "work_function_eV": 4.64, "largest_move_of_a_slab_atom_Å": 0.18, "the_last_copy_is_bonded": "Si to 1 Mo and 2 Si", "the_last_copy's_wavenumbers_cm-1": "211 232 334", "structure_Å": "Si 0.04 3.36 2.23; Si -3.01 6.29 2.14; Si 2.45 10.56 1.99; Si 7.70 2.34 2.42; Si -2.75 10.99 2.24; Si -2.13 8.58 2.14; Si 1.96 4.73 2.30; Si 5.19 2.11 2.42; Si 1.15 6.94 1.93; Si 5.72 7.94 1.93; Si 0.82 1.11 2.23; Si -2.40 3.89 2.24; Si 4.92 10.15 2.30; Si 4.43 4.30 1.98"}}, {"copies": 17, "per_nm²": 13.6, "each_further_copy_eV": {"rev-vdW-DF2": -0.36, "r²SCAN+rVV10": -0.3, "optB88-vdW": -0.2, "RPBE": -0.09, "range": "0.27 eV, 114% of their mean size (0.16 eV without RPBE)", "signs": "agree"}, "mean_of_all_copies_eV": {"rev-vdW-DF2": -0.42, "r²SCAN+rVV10": -0.34, "optB88-vdW": -0.28, "RPBE": -0.15}, "in_rev-vdW-DF2": {"copies_by_their_bonds": {"Si to 1 Mo and 1 Si": 14, "Si to 1 Mo": 2, "Si to 1 Mo and 2 Si": 1}, "bonds_to_the_slab_Å": {"Si–Mo": "2.60 to 2.90", "Si–Si": "2.33 to 2.89"}, "to_the_nearest_other_copy_Å": "2.27 to 2.38", "contacts_of_bonding_length_between_copies": {"Si–Si": 25}, "mean_bader_charge_e": -0.03, "work_function_eV": 4.53, "largest_move_of_a_slab_atom_Å": 0.17, "the_last_copy_is_bonded": "Si to 1 Mo and 1 Si", "the_last_copy's_wavenumbers_cm-1": "203 260 343", "structure_Å": "Si 7.71 1.93 2.22; Si -0.31 3.07 2.20; Si 6.28 7.30 2.26; Si 4.12 6.60 2.45; Si -1.70 7.00 2.61; Si 2.08 7.89 2.25; Si 6.75 11.34 2.18; Si 1.71 4.21 2.53; Si 5.26 2.24 2.24; Si 0.49 6.16 2.29; Si 4.22 4.33 2.22; Si -3.70 5.97 2.30; Si 3.24 0.92 2.30; Si 5.21 9.57 2.14; Si -1.94 9.20 2.03; Si -2.73 3.72 2.24; Si 8.73 -0.27 2.19"}}, {"copies": 19, "per_nm²": 15.2, "each_further_copy_eV": {"rev-vdW-DF2": 0.36, "r²SCAN+rVV10": 0.51, "optB88-vdW": 0.58, "RPBE": 0.68, "range": "0.32 eV, 60% of their mean size (0.22 eV without RPBE)", "signs": "agree"}, "mean_of_all_copies_eV": {"rev-vdW-DF2": -0.34, "r²SCAN+rVV10": -0.25, "optB88-vdW": -0.19, "RPBE": -0.06}, "in_rev-vdW-DF2": {"copies_by_their_bonds": {"Si to 1 Mo and 1 Si": 12, "Si to 1 Mo": 2, "Si to 1 Mo and 2 Si": 2, "Si to 2 Mo and 2 Si": 2, "Si to 1 Si": 1}, "bonds_to_the_slab_Å": {"Si–Mo": "2.63 to 3.14", "Si–Si": "2.36 to 2.91"}, "to_the_nearest_other_copy_Å": "2.25 to 2.77", "contacts_of_bonding_length_between_copies": {"Si–Si": 32}, "mean_bader_charge_e": -0.01, "work_function_eV": 4.41, "largest_move_of_a_slab_atom_Å": 0.19, "the_last_copy_is_bonded": "Si to 2 Mo and 2 Si", "the_last_copy's_wavenumbers_cm-1": "170 225 273", "structure_Å": "Si 2.11 7.81 2.29; Si 2.77 10.06 2.29; Si 4.01 6.33 2.45; Si 0.37 6.20 2.27; Si 5.17 9.51 2.16; Si 6.06 7.32 2.25; Si 1.46 4.28 2.88; Si 3.78 4.03 2.54; Si 7.77 1.97 2.34; Si -2.22 9.06 2.05; Si 5.21 2.06 2.46; Si 6.87 4.55 1.85; Si 3.11 0.86 2.27; Si -3.60 7.33 2.68; Si -1.97 5.82 2.24; Si 0.73 0.76 2.25; Si 9.53 3.51 2.32; Si -0.18 2.86 2.25; Si 0.10 10.13 1.89"}}, {"copies": 20, "per_nm²": 16.0, "each_further_copy_eV": {"rev-vdW-DF2": 0.63, "r²SCAN+rVV10": 0.55, "optB88-vdW": 0.96, "RPBE": 0.84, "range": "0.41 eV, 55% of their mean size (0.41 eV without RPBE)", "signs": "agree"}, "mean_of_all_copies_eV": {"rev-vdW-DF2": -0.29, "r²SCAN+rVV10": -0.21, "optB88-vdW": -0.13, "RPBE": -0.02}, "in_rev-vdW-DF2": {"copies_by_their_bonds": {"Si to 1 Mo and 1 Si": 16, "Si to 1 Mo": 2, "Si to 1 Mo and 2 Si": 2}, "bonds_to_the_slab_Å": {"Si–Mo": "2.62 to 2.82", "Si–Si": "2.41 to 2.93"}, "to_the_nearest_other_copy_Å": "2.25 to 2.33", "contacts_of_bonding_length_between_copies": {"Si–Si": 35}, "mean_bader_charge_e": -0.02, "work_function_eV": 4.27, "largest_move_of_a_slab_atom_Å": 0.15, "the_last_copy_is_bonded": "Si to 1 Mo and 1 Si", "the_last_copy's_wavenumbers_cm-1": "201 324 362", "structure_Å": "Si 5.93 7.36 2.20; Si 3.92 6.19 2.50; Si 7.73 4.49 2.10; Si -3.69 7.05 2.51; Si 4.02 2.54 2.56; Si 1.99 7.87 2.55; Si 2.09 4.23 2.50; Si -1.73 5.92 2.10; Si 5.28 9.56 2.16; Si 8.18 1.68 2.21; Si 9.70 3.38 2.50; Si 3.01 9.92 2.20; Si 3.00 0.50 2.19; Si 0.60 5.99 2.23; Si 0.12 9.26 2.34; Si 0.09 3.06 2.20; Si -2.16 8.74 2.21; Si 0.73 0.86 2.16; Si 5.89 1.16 2.34; Si 5.41 4.43 2.23"}}, {"copies": 21, "per_nm²": 16.8, "each_further_copy_eV": {"rev-vdW-DF2": 1.41, "r²SCAN+rVV10": 1.61, "optB88-vdW": 1.71, "RPBE": 1.65, "range": "0.30 eV, 19% of their mean size (0.30 eV without RPBE)", "signs": "agree"}, "mean_of_all_copies_eV": {"rev-vdW-DF2": -0.21, "r²SCAN+rVV10": -0.12, "optB88-vdW": -0.04, "RPBE": 0.06}, "in_rev-vdW-DF2": {"copies_by_their_bonds": {"Si to 1 Mo and 1 Si": 15, "Si to 2 Mo and 2 Si": 2, "Si to 1 Mo and 2 Si": 2, "Si to 1 Mo": 2}, "bonds_to_the_slab_Å": {"Si–Mo": "2.62 to 3.19", "Si–Si": "2.32 to 2.93"}, "to_the_nearest_other_copy_Å": "2.26 to 2.39", "contacts_of_bonding_length_between_copies": {"Si–Si": 41}, "mean_bader_charge_e": -0.02, "work_function_eV": 4.23, "largest_move_of_a_slab_atom_Å": 0.25, "the_last_copy_is_bonded": "Si to 1 Mo", "the_last_copy's_wavenumbers_cm-1": "150 310 348", "structure_Å": "Si -1.42 3.55 1.74; Si 3.46 5.94 2.43; Si 2.94 -0.10 2.31; Si 1.23 6.70 1.85; Si 4.94 4.10 2.14; Si -5.44 9.48 2.22; Si 5.71 1.06 2.26; Si -1.99 6.18 2.38; Si 9.50 1.02 2.40; Si 8.30 4.49 2.32; Si 7.63 2.34 2.53; Si 4.83 7.80 2.35; Si -1.60 8.47 2.26; Si 0.59 9.28 2.35; Si -3.96 7.61 2.23; Si 6.37 5.92 2.52; Si 2.88 9.20 2.28; Si 1.46 3.00 2.23; Si 11.85 1.26 2.18; Si 0.12 4.90 2.93; Si 3.64 2.13 2.62"}}], "denser_layers": "With 22 copies PET-MAD's relaxations left no such layer: a copy rose out of contact with the slab (32 starts). DFT didn't try that count. So the last row is where the search ended, and a real layer may saturate before or after it.", "unevenness": "In rev-vdW-DF2 these counts lie above patches of a thinner and a denser layer: 7 (0.25 eV a cell), 10 (0.45 eV a cell). Either the copies gather into islands, or the cell or the search missed a lower arrangement.", "lower_structures": ["In rev-vdW-DF2, with 19 in the cell, a start in which a copy rose out of contact with the slab ended 0.26 eV a cell lower, so that layer is at best metastable.", "In rev-vdW-DF2, with 20 in the cell, a start in which a copy rose out of contact with the slab ended 0.34 eV a cell lower, so that layer is at best metastable.", "In rev-vdW-DF2, with 21 in the cell, a start in which a copy rose out of contact with the slab ended 0.66 eV a cell lower, so that layer is at best metastable."], "whether_the_methods_agree_on_further_copies": {"margin_eV": 0.05, "on_each_member's_sign": {"agree": 9, "disagree": 0}, "on_each_pair's_order": {"agree": 29, "disagree": 0, "too_close_to_tell": 7}}, "run_times": ["a search for a fragment's layers with the learned potential PET-MAD (112 atoms): 6,097 s on 16 vCPUs (Intel Xeon).", "anneals by molecular dynamics, and relaxations with a learned potential, and not DFT, 9 runs (85 to 105 atoms): 86 to 156 s each on one shared H100.", "relaxations with a learned potential, and not DFT, 9 runs (85 to 105 atoms): 1 to 3 s each on one shared H100.", "rev-vdW-DF2 relaxation of a slab in our DFT code, 36 runs (84 to 105 atoms): 23 to 284 s each on 16 vCPUs (AMD EPYC, Intel Xeon).", "rev-vdW-DF2 single point on a slab in our DFT code, with a search for lower electronic states, 11 runs (84 to 105 atoms): 35 to 980 s each on 16 vCPUs (AMD EPYC, Intel Xeon).", "r²SCAN+rVV10 single point on a slab in our DFT code, with a search for lower electronic states, 10 runs (84 to 105 atoms): 96 to 320 s each on 16 vCPUs (AMD EPYC, Intel Xeon).", "optB88-vdW single point on a slab in our DFT code, with a search for lower electronic states, 10 runs (84 to 105 atoms): 28 to 121 s each on 16 vCPUs (AMD EPYC, Intel Xeon).", "RPBE single point on a slab in our DFT code, with a search for lower electronic states, 10 runs (84 to 105 atoms): 23 to 180 s each on 16 vCPUs (AMD EPYC, Intel Xeon).", "rev-vdW-DF2 force constants of an adsorbate by finite differences in our DFT code, 9 runs (85 to 105 atoms): 55 to 297 s each on 16 vCPUs (AMD EPYC, Intel Xeon)."]}